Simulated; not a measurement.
{"formula": "Ce3BeCrS7", "space_group": "P6_3", "property": "surface energy and band edges", "of": {"face": "(1 0 -1 0)", "terminations": ["half a plane of Cr, with S at 0.72 Å, S at 0.95 Å and CeS at 1.21 Å beneath it as cut", "half a plane of Cr, with S at 0.72 Å, S at 0.95 Å and S at 1.18 Å beneath it as cut"]}, "method": {"name": "r²SCAN on a slab", "program": "dft", "known_error": "Magnets with a gap are untested, and on ten faces of other crystals ionisation energies were on average 0.8 eV too low in r²SCAN and 0.4 eV off in HSE06, and up to 1.7 and 1.1 too low."}, "notes": ["The slab was started in the crystal's magnetic order, and no other was tried at the face.", "Its f electrons can settle in other orbitals than the crystal's, which isn't checked directly. In our tests that moved a metal's surface energy by about 0.1 J/m², and made an oxide's far too high.", "The moments are sizes, for each element's outermost atoms, however deep those lie. Each is within a sphere whose radius is about 0.4 of its atom's shortest bond, so a change in that bond at the face changes the value by that alone.", "The cut leaves half of one plane on each side, and a face that ends in a whole plane can have very different values.", "The slab's two sides differ, so its energy and stress are their means, and any pair of numbers is in the order of the terminations.", "The slab's atoms weren't shaken in DFT, so any distortion that orders the orbitals at the face may have been missed. In our tests with a U on six faces whose ions have a choice of orbitals, shaking lowered two surface energies, by 12 and 23%.", "The slab is bare and stoichiometric. A learned potential (PET-OMat) chose its cut and starting positions, from which r²SCAN relaxed it, with its middle held. A reconstruction may have been missed.", "The remaining notes are on the crystal's structure and ground state.", "r²SCAN leaves the 4f electron of trivalent Ce at the Fermi level, which can make an insulator a metal. A partly filled 4f shell has several states in r²SCAN, and a calculation can end in one that is up to 0.1 eV per atom above the lowest.", "Beside the open 4f shell of trivalent Ce, Eu or Yb, the gap in r²SCAN usually opens at the 4f levels, and was 4 to 8 times too narrow in our tests on five oxides.", "r²SCAN can choose the wrong magnetic order, or give one to a crystal that really has none."], "caution": "Some of these results are doubtful; see the notes after them.", "structure": {"cell": {"a": 10.032, "c": 5.989}, "sites": [["Ce", "6c", 0.1442, 0.3905, 0], ["Be", "2b", "1/3", "2/3", 0.4126], ["Cr", "2a", 0, 0, 0.309], ["S", "2b", "1/3", "2/3", 0.7639], ["S", "6c", 0.0829, 0.2185, 0.5622], ["S", "6c", 0.1093, 0.5889, 0.2836]], "relaxed_in": "r²SCAN", "starting_structure": "a calculated one from the Materials Project", "slab": {"atoms": 72, "thickness_A": 26.1, "surface_cell": {"a": 5.99, "b": 10.03, "gamma": 90.0}}}, "values": {"mean_surface_energy_J_per_m2": 0.98, "ionisation_energy_eV": [4.14, 4.01], "electron_affinity_eV": [3.86, 3.73], "mean_tensile_surface_stress_averaged_over_directions_N_per_m": 0.3, "outer_atoms_move_out_from_slab_middle_A": [{"Cr": -0.42}, {"Cr": -0.36}], "moment_within_spheres_of_topmost_atoms_μB": [{"Cr": 2.72, "Ce": 0.89}, {"Cr": 2.51, "Ce": 0.96}], "their_moment_within_spheres_in_the_crystal_μB": [{"Cr": 2.71, "Ce": 0.97}, {"Cr": 2.62, "Ce": 0.97}]}, "ground_state": {"method": "r²SCAN", "program": "dft", "energy_above_hull_meV_per_atom": 23, "magnetic_order": "ferrimagnetic", "kind_of_order_is_decided_in_this_method": false}, "notes_on_the_results": {"notes": ["Those differ slightly, which adds to the error of any difference between the runs, and can by itself fail a check.", "A calculation of the band edges in HSE06 failed.", "The cut breaks 10.0 Ce–S (2.94 to 3.03 Å) and 10.0 Cr–S (2.42 to 2.45 Å) bonds per nm², besides 3.3 Cr–Cr (2.99 to 3.00 Å) contacts, for the two new faces together.", "Another cut of this face gives 0.9 J/m², as the mean of its two sides.", "Another cut of this face, which the learned potential puts about as low or lower, wasn't calculated to the end or failed a check.", "The remaining notes are on the crystal's structure and ground state.", "The magnetic order is undecided, since the lowest states are too close to rank with confidence.", "In its magnetic order, a distortion shifts atoms by up to 0.01 Å, which is averaged out in the structure that is given."]}, "run_times": {"this_property": ["The learned potential PET-OMat, first guess at the structure, which DFT may not use (24 atoms): 11 s on 4 vCPUs (AMD EPYC).", "The learned potential PET-OMat, screening and relaxations of candidate slabs, 5 runs: from 73 s (at most 96 atoms, 1 face) to 4.8 min (at most 96 atoms, 12 faces) on 16 vCPUs, summing to 13 min.", "r²SCAN single point, 20 runs (spin-polarised): from 81 s (24 atoms, 60 k-points) to 26 min (144 atoms, 9 k-points, cell with vacuum) on 16 vCPUs, summing to 2.7 h.", "r²SCAN single point, 8 runs (spin-polarised): from 9.3 min (48 atoms, 240 k-points) to 71 min (144 atoms, 30 k-points, cell with vacuum) on 32 vCPUs, summing to 4.4 h.", "r²SCAN relaxation in a fixed cell, 9 runs (spin-polarised, cell with vacuum): from 3.8 min (48 atoms, 12 k-points, 8 steps) to 41 min (72 atoms, 8 k-points, 12 steps) on 16 vCPUs, summing to 2.1 h.", "r²SCAN relaxation in a fixed cell, 3 runs (16 k-points, spin-polarised, cell with vacuum): from 17 min (96 atoms, 6 steps) to 83 min (144 atoms, 14 steps) on 32 vCPUs, summing to 2.0 h.", "r²SCAN single point with band energies, 2 runs (30 k-points, bands at 14 k-points, spin-polarised, cell with vacuum): 31 min (120 atoms) and 34 min (144 atoms) on 32 vCPUs (AMD EPYC).", "r²SCAN single point with band energies, 2 runs (bands at 22 k-points, spin-polarised, cell with vacuum): 10 min (72 atoms, 15 k-points) and 14 min (96 atoms, 10 k-points) on 16 vCPUs (AMD EPYC).", "HSE06 single point with band energies, with its SCF unconverged, 2 runs (24 atoms, 16 k-points, bands at 3 k-points, spin-polarised): 2.0 to 2.8 min each on 16 vCPUs (AMD EPYC).", "PBEsol+U single point, with its SCF unconverged, 2 runs (24 atoms, 9 k-points, spin-polarised): 6.6 to 8.8 min each on 4 vCPUs (AMD EPYC).", "PBEsol+U single point (24 atoms, 9 k-points, spin-polarised): 9.2 min on 16 vCPUs (AMD EPYC).", "PBEsol+U single point (24 atoms, 9 k-points, spin-polarised): 37 s on 4 vCPUs (AMD EPYC).", "PBEsol+U search for the lowest filling of the orbitals (24 atoms, 9 k-points, spin-polarised, light settings): 7.9 min on 4 vCPUs (AMD EPYC).", "HSE06 single point with band energies (24 atoms, 16 k-points, bands at 3 k-points, spin-polarised): 22 min on 32 vCPUs (AMD EPYC).", "r²SCAN single point with band energies (24 atoms, 16 k-points, bands at 1 k-point, spin-polarised): 11 min on 4 vCPUs (AMD EPYC).", "r²SCAN single point with band energies (24 atoms, 36 k-points, bands at 1 k-point, spin-polarised): 6.3 min on 16 vCPUs (AMD EPYC).", "HSE06 single point, with its SCF unconverged, 4 runs (72 atoms, spin-polarised, cell with vacuum): from 33 min (3 k-points) to 56 min (4 k-points) on 32 vCPUs (Intel Xeon), summing to 3.0 h.", "HSE06 single point, with its SCF unconverged, 2 runs (48 atoms, 6 k-points, spin-polarised, cell with vacuum): 18 to 25 min each on 16 vCPUs (AMD EPYC).", "r²SCAN relaxation in a fixed cell, with its SCF unconverged, 2 runs (72 atoms, 28 k-points, spin-polarised, cell with vacuum): 2.8 to 4.3 h each on 16 vCPUs (AMD EPYC).", "r²SCAN relaxation in a fixed cell, out of memory (72 atoms, 28 k-points, spin-polarised, cell with vacuum): 6 s on 32 vCPUs (Intel Xeon).", "r²SCAN single point, with its SCF unconverged, 3 runs (spin-polarised): from 15 min (24 atoms, 396 k-points) to 68 min (72 atoms, 36 k-points, cell with vacuum) on 16 vCPUs (AMD EPYC), summing to 98 min.", "r²SCAN single point, 3 runs (spin-polarised): from 25 min (24 atoms, 396 k-points) to 2.2 h (72 atoms, 9 k-points, cell with vacuum) on 32 vCPUs (AMD EPYC), summing to 4.5 h.", "r²SCAN single point (24 atoms, 54 k-points, spin-polarised): 9.3 min on 16 vCPUs (AMD EPYC).", "Together these used 740 vCPU-hours.", "These runs were for 7 cuts of its faces together."]}}